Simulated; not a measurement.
{"formula": "HfRhZn3", "space_group": "P2_1/m", "property": "relaxed structure and formation energy", "method": {"name": "r²SCAN", "program": "dft", "known_error": "On alloys and other crystals with few anions or none in our tests, it missed measured formation enthalpies by 0.05 eV per atom and volumes by 1.5% on average. Its competing phases and elements may have used any of our builds. Put on one zero, their energies agreed within 0.13 meV per atom in nine of ten, but about one magnetic run in fifty ended in another state."}, "notes": ["A learned potential took the relaxation's first steps, and DFT finished it. No distortion of lower symmetry was looked for, except any that an order of spins or orbitals brings, so the crystal may be unstable against one.", "The values with spin–orbit coupling rest on a further run, with no atom moved. All the others leave it out.", "The hull is built from a list of measured and predicted phases of these elements, in the same method. Most of those were relaxed by a learned potential and then loosely by DFT, which in a few left the potential's cell as it was.", "In our tests the cohesive energies of 22 transition metals missed by 0.4 eV per atom on average, and a compound carries its elements' errors in proportion.", "The states at the Fermi level are averaged over about 0.1 eV.", "A label such as Zn1 counts that element's sites, in the structure's order.", "The formation energy is relative to hcp Hf, fcc Rh and hcp Zn.", "Our list of phases has no other structure of this formula, so none was compared."], "values": {"formation_energy_eV_per_atom": -0.414, "energy_above_hull_meV_per_atom": 70, "cohesive_energy_eV_per_atom": 3.66, "band_gap_eV": 0.0, "states_at_fermi_level_per_eV_per_atom": 0.24, "unenhanced_sommerfeld_coefficient_mJ_per_K2_per_mol_of_atoms": 0.56, "density_g_per_cm3": 10.31, "volume_Å3_per_atom": 15.38, "magnetic_order": "none", "formation_energy_with_spin_orbit_eV_per_atom": -0.414, "band_gap_with_spin_orbit_eV": 0.0, "states_at_fermi_level_with_spin_orbit_per_eV_per_atom": 0.24, "dimensions_of_bonding": 3, "is_polar": false, "nearest_neighbours_Å": {"Zn–Zn": 2.46, "Rh–Zn": 2.48, "Hf–Rh": 2.76}, "neighbours": {"Hf": "4 Rh (2 at 2.76, 1 at 2.89 and 1 at 3.44 Å), 12 Zn at 2.88 to 3.51 Å and 2 Hf at 3.64 Å", "Rh": "5 Zn (1 at 2.48 and 4 at 2.56 Å), 4 Hf (2 at 2.76, 1 at 2.89 and 1 at 3.44 Å) and 2 Rh at 3.12 Å [2 more Zn at 3.18 Å]", "Zn1": "1 Rh at 2.48 Å, 6 Zn (2 at 2.52, 2 at 2.55 and 2 at 2.90 Å) and 4 Hf (1 at 2.88, 1 at 2.91 and 2 at 2.96 Å)", "Zn2": "5 Zn at 2.46 to 2.60 Å, 2 Rh at 2.56 Å and 3 Hf (1 at 2.98, 1 at 3.04 and 1 at 3.23 Å) [1 more Rh at 3.18 Å]"}, "lowest_mixture_of_other_formulas": [{"formula": "HfRhZn", "space_group": "Cmcm", "share_of_atoms": 0.49, "formation_energy_eV_per_atom": -0.742, "structure_is_from": "Alexandria"}, {"formula": "HfRh2Zn20", "space_group": "Fd-3m", "share_of_atoms": 0.421, "formation_energy_eV_per_atom": -0.242, "structure_is_by_analogy": true}, {"formula": "Hf6Zn23", "space_group": "Fm-3m", "share_of_atoms": 0.088, "formation_energy_eV_per_atom": -0.219, "structure_is_from": "Alexandria"}], "energy_above_that_mixture_meV_per_atom": 70}, "structure": {"cell": {"a": 5.162, "b": 5.066, "c": 5.885, "beta": 91.76}, "sites": [["Hf", "2e", 0.1399, 0.25, 0.1889], ["Rh", "2e", 0.9142, 0.25, 0.6332], ["Zn", "2e", 0.6289, 0.25, 0.9656], ["Zn", "4f", 0.3493, 0.0068, 0.6679]], "relaxed_in": "r²SCAN", "before_relaxation": {"source": "a calculated one from the Alexandria database", "space_group": "P2_1/m", "cell": {"a": 5.24, "b": 5.119, "c": 5.918, "beta": 91.71}, "sites": [["Hf", "2e", 0.1403, 0.25, 0.1893], ["Rh", "2e", 0.9176, 0.25, 0.6338], ["Zn", "2e", 0.6305, 0.25, 0.9653], ["Zn", "4f", 0.3485, 0.0059, 0.6675]]}}, "notes_on_the_results": {"notes": ["No lower state came from starting with parallel or opposed spins.", "Its electrons could fill whole bands, but these overlap the next by at least 1.72 eV."]}, "run_times": {"relaxation_and_ground_state": ["The learned potential PET-MAD, first guess at the structure, which DFT may not use (10 atoms): 14 s on 4 vCPUs (AMD EPYC).", "r²SCAN single point, 3 runs (10 atoms): from 14 s (200 k-points, light settings) to 29 s (72 k-points, spin-polarised) on 4 vCPUs (Intel Xeon), summing to 63 s.", "r²SCAN single point, 9 runs: from 5 s (10 atoms, 200 k-points, spin-polarised, light settings) to 35 s (20 atoms, 120 k-points, spin-polarised, light settings) on 16 vCPUs, summing to 2.2 min.", "r²SCAN relaxation (10 atoms, 250 k-points, 7 steps): 33 s on 16 vCPUs (Intel Xeon).", "r²SCAN single point with band energies (10 atoms, 300 k-points, bands at 401 k-points): 8 s on 16 vCPUs (AMD EPYC).", "r²SCAN single point with density of states (10 atoms, 126 k-points, 1,008-point k-mesh for the density of states): 6 s on 16 vCPUs (AMD EPYC).", "r²SCAN+SOC single point with density of states (10 atoms, 126 k-points, 1,008-point k-mesh for the density of states): 54 s on 16 vCPUs (Intel Xeon).", "Together these used 67 vCPU-minutes."]}}